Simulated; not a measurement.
{"formula": "TiS3", "space_group": "P2_1/m", "property": "effective masses", "method": {"name": "r²SCAN+rVV10 without spin–orbit coupling or phonons, as the bare bands' conductivity masses, averaged over each edge's carriers at 300 K", "program": "The DFT code and BoltzTraP2 26.3.1"}, "notes": ["The layers lie in the ab plane.", "A carrier's mass is the harmonic mean over directions.", "The distance to the next band is the least at one k-point, among the states within 0.1 eV of the edge.", "Coordinates of k are in the reciprocal axes of the conventional cell."], "caution": "Some of these results are doubtful; see the notes after them.", "structure": {"cell": {"a": 4.996, "b": 3.402, "c": 8.818, "beta": 97.44}, "sites": [["Ti", "2e", 0.2155, 0.25, 0.3476], ["S", "2e", 0.0293, 0.25, 0.822], ["S", "2e", 0.6227, 0.25, 0.8254], ["S", "2e", 0.7381, 0.25, 0.4498]], "relaxed_in": "r²SCAN+rVV10", "starting_structure": "a measured one from the Crystallography Open Database"}, "values": {"electron_mass_mₑ": 0.9, "electron_masses_by_direction_mₑ": {"along b": 0.42, "at 10° from a": 1.5, "at 10° from the normal to the ab plane": 3.1}, "electron_mass_within_layers_mₑ": 0.66, "electron_density_of_states_mass_mₑ": 1.2, "effective_density_of_conduction_states_at_300_K_per_cm3": 3.4e+19, "conduction_bottom_at": "zone-boundary point k = (0, 0, 0.5)", "distance_to_the_next_conduction_band_eV": 0.31, "hole_mass_mₑ": 0.77, "hole_masses_by_direction_mₑ": {"along a": 0.36, "along b": 0.96, "normal to the ab plane": 29}, "hole_mass_within_layers_mₑ": 0.52, "hole_density_of_states_mass_mₑ": 1.6, "effective_density_of_valence_states_at_300_K_per_cm3": 5e+19, "valence_top_at": "Γ", "distance_to_the_next_valence_band_eV": 0.1}, "measured": ["The measured hole mass is 0.37 ± 0.1 mₑ, along a, across the chains, by angle-resolved photoemission, on nanowhiskers (quoted by Yi et al., 2020). In this crystal's measurements the axes have been renamed where needed, so that a, b and c should be those of about 4.95, 3.38 and 8.75 Å. The papers and the calculated cell may name them otherwise.", "The measured hole mass is 0.95 mₑ, along b, along the chains, by angle-resolved photoemission, on nanowhiskers (quoted by Yi et al., 2020). In this crystal's measurements the axes have been renamed where needed, so that a, b and c should be those of about 4.95, 3.38 and 8.75 Å. The papers and the calculated cell may name them otherwise."], "ground_state": {"method": "r²SCAN+rVV10", "program": "dft", "energy_above_hull_meV_per_atom": 0, "magnetic_order": "none"}, "notes_on_the_results": {"notes": ["The gap of these bands, 0.48 eV, is well under HSE06's with spin–orbit coupling, 1.07, so their edges may be other states than the real ones, or have other shapes.", "The remaining notes are on the crystal's structure and ground state.", "Learned potentials relaxed some other structures of this formula and put them higher, and DFT didn't calculate them, so one may still be lower.", "In r²SCAN+rVV10, a gap as narrow as this crystal's is often half the real one, or less."], "on_the_method": {"known_error": "These bands' gap is far from HSE06's, which our tests don't cover, and a light band's mass can then be off by a factor of two or more."}}, "run_times": {"this_property": ["r²SCAN+rVV10 single point with band energies, 5 runs (8 atoms, 150 k-points): from 4 s (bands at 254 k-points) to 8 s (bands at 320 k-points) on 16 vCPUs (AMD EPYC), summing to 31 s.", "BoltzTraP2, band interpolation and Boltzmann transport (8 atoms, 4 bands, 531 irreducible k-points): 7 s on 4 vCPUs (AMD EPYC).", "Together these used 8.7 vCPU-minutes."]}}